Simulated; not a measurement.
{"formula": "ScTiIrO6", "space_group": "P-31c", "property": "magnetic ordering temperature, exchange couplings and magnons", "method": {"name": "r²SCAN fit to collinear orders' energies, with a classical Monte Carlo", "program": "The DFT code and UppASD 6.0.2", "known_error": "On insulators in our tests, it came within a quarter of the measured ordering temperature for 8 of 17, and was mostly too high."}, "notes": ["These values belong to the calculated collinear order, which may well not be the real one, and another order would have others.", "The couplings are from the energies of collinear orders, with the relaxed crystal held. 11 runs were made, in cells of up to 36 atoms. The k-meshes have 90 to 256 points.", "The Curie–Weiss temperature is much rougher than an ordering temperature, and can have the wrong sign where couplings compete.", "A coupling's neighbours are the number of such pairs that an atom of its first site has, on average.", "With the same couplings, quantum spins S would have mean-field and Curie–Weiss temperatures (S + 1)/S times as large as these classical ones.", "The values leave out spin–orbit coupling.", "The remaining notes are on the crystal's structure and ground state.", "The magnetic orders were compared without spin–orbit coupling, which is strong on Ir, and can change which is lowest.", "r²SCAN can choose the wrong magnetic order, or give one to a crystal that really has none."], "caution": "Some of these results are doubtful; see the notes after them.", "structure": {"cell": {"a": 5.027, "c": 9.184}, "sites": [["Sc", "2b", 0, 0, 0], ["Ti", "2c", "1/3", "2/3", 0.25], ["Ir", "2d", "2/3", "1/3", 0.25], ["O", "12i", 0.0004, 0.3446, 0.1343]], "relaxed_in": "r²SCAN", "starting_structure": "a calculated one from the Alexandria database"}, "values": {"neel_temperature_K": 236, "mean_field_temperature_K": 388, "curie_weiss_temperature_K": 364, "model_keeps_the_order": true, "magnon_bandwidth_meV": 149, "fastest_magnon_speed_km_per_s": 8.7, "slowest_magnon_speed_km_per_s": 2.2, "mean_spins_with_what_they_induce_μB": {"Ir": 2.0}, "chief_couplings": [{"pair": "Ir–Ir", "distance_Å": 5.03, "neighbours": 6, "spins": "parallel", "J_meV": 16.2}, {"pair": "Ir–Ir", "distance_Å": 5.43, "neighbours": 6, "spins": "opposed", "J_meV": -3.4}, {"pair": "Ir–Ir", "distance_Å": 7.4, "neighbours": 6, "spins": "opposed", "J_meV": 2.9}]}, "ground_state": {"method": "r²SCAN", "program": "dft", "energy_above_hull_meV_per_atom": 74, "magnetic_order": "antiferromagnetic", "kind_of_order_is_decided_in_this_method": false}, "notes_on_the_results": {"notes": ["They are fitted to E = −Σ J e·e over pairs of unit vectors, so a positive J favours parallel spins. There are 4 couplings, out to 9.2 Å, which take in those of longer bonds. Of the couplings, 1 is too small to tell from none, and taken as none. The fit has no separate term for 3 bonds within that reach, the shortest at 8.71 Å, so their couplings are either missing or taken in by others. The fit misses the energies by 0.68 meV per spin, where those energies span 79 meV per spin. In this method it is a metal, whose couplings can reach much further than these cells show, so the fit is rougher than an insulator's.", "All of one atom's couplings add up to: Ir +100 meV. In such a sum each counts as positive where it favours this order. In the model, parallel spins lie 3.1 meV per spin above this order, with the structure held.", "In the model this order is stable against every small turn, so no spiral, canting or other order lies lower.", "The magnons are from linear spin-wave theory without anisotropy. The higher magnons would be broadened by the electrons' spin flips.", "The remaining notes are on the crystal's structure and ground state.", "The magnetic order is undecided, since the lowest states are too close to rank with confidence.", "The Ir ions lie on a symmetry axis and, by a rough count from the net moment, may have their d level partly filled, and no run started from a Jahn–Teller distortion that alternates from ion to ion. So r²SCAN could have missed a gap that needs such a distortion, or an order of the orbitals or charges.", "Without a U, the gap in r²SCAN of a compound with moments on an open d shell can be several times too narrow.", "By the formula's charges, its Ir has four 5d electrons, and in an octahedron spin–orbit coupling usually leaves such an ion with no moment (J = 0). So the real crystal may well have no moments on Ir, and no order of them. In our tests K₂OsBr₆ and Ba₂YIrO₆ kept their moments even with the coupling, though both are really non-magnetic (Warzanowski et al., doi:10.1103/PhysRevB.108.125120, 2023; and Hammerath et al., arXiv:1707.06027, 2017)."]}, "run_times": {"this_property": ["r²SCAN single point, 11 runs (spin-polarised): from 9 s (18 atoms, 256 k-points) to 54 s (36 atoms, 90 k-points) on 16 vCPUs, summing to 5.8 min.", "UppASD, classical Heisenberg Monte Carlo temperature scan with the model's ground state and spin waves (2 spins and 18 couplings per cell, supercells of some thousands of spins): 42 s on 16 vCPUs (AMD EPYC).", "Together these used 1.7 vCPU-hours."]}}